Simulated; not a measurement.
{"formula": "Sr2AgZn4Al3", "space_group": "P-4m2", "property": "plasma frequency and Fermi velocity", "method": {"name": "r²SCAN", "program": "The DFT code and BoltzTraP2 26.3.1", "known_error": "In our tests on 28 metals, its plasma frequencies missed the measured ones by 13% in the median and were mostly too high, most of all in the magnets Fe and FeSn, at 1.7 and 2.6 times the measured."}, "notes": ["BoltzTraP2 interpolated the bands from 654 irreducible k-points. The sums over the Fermi surface are at 300 K, without spin–orbit coupling. The plasma frequency is Drude's, unscreened. All electrons are taken to have one mean free path λ, which isn't calculated. Correlations that make electrons heavier are left out."], "structure": {"cell": {"a": 4.447, "c": 10.634}, "sites": [["Sr", "2g", 0, 0.5, 0.2522], ["Ag", "1a", 0, 0, 0], ["Zn", "1c", 0.5, 0.5, 0.5], ["Zn", "1d", 0, 0, 0.5], ["Zn", "2g", 0, 0.5, 0.8697], ["Al", "1b", 0.5, 0.5, 0], ["Al", "2g", 0, 0.5, 0.6278]], "relaxed_in": "r²SCAN", "starting_structure": "a calculated one from the Alexandria database"}, "values": {"plasma_frequency_eV": 5.14, "rms_fermi_velocity_1e5_m_per_s": 6.96, "resistivity_times_mean_free_path_1e-16_ohm_m2": 14.3, "lowest_plasma_frequency_eV": 4.5, "highest_plasma_frequency_eV": 5.43, "resistivity_times_mean_free_path_along_best_axis_1e-16_ohm_m2": 12.7, "resistivity_times_mean_free_path_along_worst_axis_1e-16_ohm_m2": 19.4}, "ground_state": {"method": "r²SCAN", "program": "dft", "energy_above_hull_meV_per_atom": 58, "magnetic_order": "none"}, "notes_on_the_results": {"notes": ["The plasma frequency is 5.43 eV in the ab plane and 4.50 along c, with a root mean square of 5.14. On their own k-mesh, these sums have 0.44 states per eV and atom at the Fermi level.", "The resistivity times λ is 12.7 × 10⁻¹⁶ Ω m² in the ab plane and 19.4 along c, with a harmonic mean of 14.3."]}, "run_times": {"this_property": ["r²SCAN single point with band energies (10 atoms, 256 k-points, bands at 50 k-points): 27 s on 4 vCPUs (AMD EPYC).", "r²SCAN single point with band energies, 6 runs (10 atoms, 256 k-points): from 13 s (bands at 252 k-points) to 23 s (bands at 654 k-points) on 16 vCPUs (AMD EPYC), summing to 1.9 min.", "BoltzTraP2, band interpolation and Boltzmann transport, 4 runs (10 atoms, 6 bands): from 6 s (105 irreducible k-points) to 11 s (252 irreducible k-points) on 4 vCPUs (AMD EPYC), summing to 35 s.", "Together these used 34 vCPU-minutes."]}}